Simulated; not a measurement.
{"formula": "BaCaGe4", "space_group": "Immm", "property": "plasma frequency and Fermi velocity", "method": {"name": "r²SCAN", "program": "The DFT code and BoltzTraP2 26.3.1", "known_error": "In our tests on 28 metals, its plasma frequencies missed the measured ones by 13% in the median and were mostly too high, most of all in the magnets Fe and FeSn, at 1.7 and 2.6 times the measured."}, "notes": ["BoltzTraP2 interpolated the bands from 578 irreducible k-points. The sums over the Fermi surface are at 300 K, without spin–orbit coupling. The plasma frequency is Drude's, unscreened. All electrons are taken to have one mean free path λ, which isn't calculated. Correlations that make electrons heavier are left out."], "structure": {"cell": {"a": 4.052, "b": 8.161, "c": 9.408}, "sites": [["Ba", "2a", 0, 0, 0], ["Ca", "2c", 0.5, 0.5, 0], ["Ge", "8l", 0, 0.3381, 0.2272]], "relaxed_in": "r²SCAN", "starting_structure": "a calculated one from the Alexandria database"}, "values": {"plasma_frequency_eV": 4.57, "rms_fermi_velocity_1e5_m_per_s": 7.48, "resistivity_times_mean_free_path_1e-16_ohm_m2": 18.5, "lowest_plasma_frequency_eV": 2.76, "highest_plasma_frequency_eV": 5.86, "resistivity_times_mean_free_path_along_best_axis_1e-16_ohm_m2": 12.3, "resistivity_times_mean_free_path_along_worst_axis_1e-16_ohm_m2": 44.1}, "ground_state": {"method": "r²SCAN", "program": "dft", "energy_above_hull_meV_per_atom": 128, "magnetic_order": "none"}, "notes_on_the_results": {"notes": ["The plasma frequency is 5.86 eV along b, 4.53 along a and 2.76 along c, with a root mean square of 4.57. On their own k-mesh, these sums have 0.37 states per eV and atom at the Fermi level.", "The resistivity times λ is 12.3 × 10⁻¹⁶ Ω m² along b, 17.4 along a and 44.1 along c, with a harmonic mean of 18.5."]}, "run_times": {"this_property": ["r²SCAN single point with band energies (6 atoms, 320 k-points, bands at 98 k-points): 15 s on 4 vCPUs (Intel Xeon).", "r²SCAN single point with band energies, 4 runs (6 atoms, 320 k-points): from 6 s (bands at 218 k-points) to 15 s (bands at 578 k-points) on 16 vCPUs (Intel Xeon), summing to 48 s.", "BoltzTraP2, band interpolation and Boltzmann transport, 3 runs (6 atoms, 4 bands): from 6 s (578 irreducible k-points) to 7 s (218 irreducible k-points) on 4 vCPUs (AMD EPYC), summing to 20 s.", "Together these used 15 vCPU-minutes."]}}